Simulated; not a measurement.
{"material": "amorphous In₅₆Mg₂₄Si₂₀ oxide", "nominal_atomic_percent": {"In": 22.58, "Mg": 9.68, "O": 59.68, "Si": 8.06}, "how_its_cells_were_made": "The learned potential PET-MAD-S 1.6 cooled 6 melts of about 99 atoms (starting temperature 3200 to 3900 K) at 71 to 86 K/ps, with its pressure corrected to DFT's, to 45% of their starting temperature, and then to 300 K in a few ps. VASP, in r²SCAN+rVV10 without spin, then relaxed each glass's atoms and volume at 0 K. Springs kept the hot anions from pairing. So fast a quench leaves more disorder than a real glass has, and the composition may really crystallise or unmix.", "cell": "Number 4 of 6. One cell's values scatter about the glass's.", "atoms_in_the_cell": {"In": 22, "Mg": 10, "O": 59, "Si": 8}, "structure": {"method": "A learned potential's quench, last relaxed in r²SCAN+rVV10 by our DFT code.", "cubic_cell_side_angstrom": 10.762, "positions_angstrom": {"In": [[8.5, 7.16, 1.28], [4.77, 0.69, 6.43], [0.41, 5.17, 0.13], [1.53, 8.86, 10.72], [5.76, 5.28, 3.23], [6.59, 1.39, 9.2], [6.97, 3.07, 5.44], [6.7, 10.16, 1.03], [8.2, 6.49, 4.99], [3.3, 3.42, 5.31], [6.79, 9.36, 7.04], [3.46, 3.42, 1.38], [4.06, 5.48, 8.9], [6.54, 2.32, 2.09], [3.3, 0.08, 1.95], [9.23, 2.44, 10.47], [0.43, 5.97, 5.26], [8.11, 4.88, 8.24], [2.75, 6.4, 2.68], [0.74, 0.27, 7.66], [9.72, 8.18, 7.1], [0.72, 3.62, 7.8]], "Mg": [[6.58, 7.45, 9.62], [8.78, 1.29, 7.01], [3.19, 8.33, 6.91], [4.21, 10.13, 9.32], [5.42, 8.82, 3.96], [9.07, 4.48, 2.78], [9.1, 9.96, 9.42], [10.27, 2.89, 5.03], [4.73, 7.83, 1.14], [0.52, 8.71, 3.77]], "O": [[3.74, 3.67, 7.46], [7.98, 8.51, 8.52], [7.34, 1.41, 0.41], [9.9, 7.76, 4.96], [5.0, 9.63, 2.16], [3.75, 4.4, 3.46], [1.32, 4.12, 5.78], [0.73, 7.03, 7.15], [10.46, 2.9, 3.08], [9.54, 4.8, 4.71], [8.8, 1.11, 9.02], [4.1, 9.98, 4.92], [2.51, 7.96, 8.77], [1.91, 2.05, 8.6], [8.16, 3.24, 7.01], [10.39, 0.86, 1.38], [1.85, 5.3, 8.81], [4.44, 1.33, 8.55], [6.07, 10.17, 9.81], [5.74, 4.47, 1.16], [0.27, 8.99, 1.78], [9.97, 4.19, 9.18], [3.76, 3.53, 9.99], [6.17, 5.94, 7.96], [8.56, 1.42, 4.96], [4.77, 7.07, 3.07], [8.83, 9.64, 0.7], [7.65, 6.3, 3.03], [5.11, 2.3, 5.19], [8.83, 6.3, 6.96], [10.66, 1.98, 6.77], [8.25, 3.82, 1.03], [4.62, 1.76, 1.7], [6.84, 3.58, 9.55], [0.3, 9.84, 9.3], [2.78, 7.94, 1.31], [4.79, 6.89, 10.14], [1.71, 7.17, 4.23], [7.2, 9.76, 4.91], [2.04, 1.91, 2.12], [4.68, 9.53, 7.47], [6.06, 5.13, 5.43], [3.99, 6.51, 6.73], [1.84, 9.75, 6.28], [6.75, 8.05, 0.81], [0.29, 3.06, 0.51], [7.23, 0.5, 2.85], [10.04, 5.93, 1.69], [6.78, 0.74, 7.15], [2.92, 10.43, 10.72], [7.67, 5.87, 10.32], [1.85, 10.3, 3.62], [7.2, 3.66, 3.47], [2.2, 5.03, 1.21], [0.3, 7.07, 9.88], [9.59, 10.19, 7.01], [6.29, 7.61, 5.8], [2.69, 1.32, 5.62], [9.44, 10.13, 3.39]], "Si": [[2.56, 10.55, 5.03], [9.91, 10.13, 1.8], [0.48, 2.19, 1.88], [1.34, 6.86, 8.64], [3.44, 2.62, 8.69], [7.02, 4.48, 0.15], [8.12, 0.09, 4.13], [5.57, 6.3, 6.48]]}}, "density": {"method": "The volume that VASP's r²SCAN+rVV10 gave after the learned potential's quench.", "known_error": "It was 4% from the measured density (root mean square) in 45 oxide glasses and dense films.", "g_per_cm3": 5.25}, "thermal_conductivity": {"method": "Calculated by the harmonic theory of Allen and Feldman, in r²SCAN+rVV10 without spin, by our plane-wave PAW DFT code. That relaxed the cell's atoms again at its volume, to 0.003 eV/Å, and found its force constants by perturbation theory, at 500 eV and Γ. They were interpolated to 4×4×4 wavevectors, with the long-ranged forces of the Born charges. A mode's diffusivity sums its couplings to the others by the heat flux, and we gave that sum's delta function a Gaussian's standard deviation of 1.2 meV, which is four spacings of the lower half of the modes. The modes have Bose–Einstein statistics, and the structure is frozen at every temperature. Anharmonicity, the long free paths of sound waves, any electrons' heat and a film's interfaces are left out.", "known_error": "It usually reads low, and it failed its check on films. For about 55 bulk oxide glasses at room temperature, it gave a median 0.8 of the measured value, and 0.65 to 1.1 for eight in ten. About a quarter of those were measured as diffusivities, which we multiplied by our own heat capacities. For 19 oxide and nitride films the median was 0.8 too, but that range was 0.5 to 1.6, and it predicted the changes between one laboratory's films no better than assuming none. In–Zn and In–Ga–Zn oxides read 0.45 to 0.75, and no oxide of Hf or Zr could be checked. Other temperatures are nearly unchecked, and the cold values can be much lower still, as Si₃N₄'s was at 100 K.", "at_300_k_w_per_m_k": 0.729, "along_x_y_and_z_at_300_k_w_per_m_k": [0.717, 0.744, 0.725], "by_temperature_w_per_m_k": {"100 K": 0.404, "150 K": 0.536, "200 K": 0.625, "250 K": 0.686, "300 K": 0.729, "400 K": 0.781, "500 K": 0.81, "600 K": 0.828}}, "dielectric_response": {"method": "Perturbation theory in r²SCAN+rVV10 by our DFT code, on a shifted 2×2×2 mesh, with the ions' part from the harmonic modes at Γ. One soft mode can dominate that part in a cell.", "known_error": "These weren't themselves checked against measurements. In 356 oxide cells both constants were a median 2% above those of a method in VASP, whose static constant erred by about 25% against measured oxides. That one was 1.6 to 1.8 times too high for five of nine films with much La or Zr, and only 0.4 to 0.6 of the four highest measured constants, those of Nb₂O₅, SrTa₂O₆, LaLuO₃ and a bismuth borate.", "electronic_dielectric_constant": 3.61, "static_dielectric_constant": 11.9, "mean_born_charges_e": {"In": 3.16, "Mg": 2.1, "O": -1.96, "Si": 3.13}}, "run_times": ["r²SCAN+rVV10 relaxation, perturbation theory with a field and Allen–Feldman sums in our DFT code (99 atoms): 517 s on 16 vCPUs (AMD EPYC)."]}